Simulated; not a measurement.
{"formula": "CeMgSbN", "space_group": "P4/nmm", "property": "Mössbauer parameters", "of": {"nucleus": "121Sb"}, "method": {"name": "r²SCAN", "program": "dft", "known_error": "In our tests its isomer shifts missed 16 measured ones by 0.5 mm/s on average, and its quadrupole couplings missed 83 measured ones of various elements, three of them Sb's, by 10% in the median."}, "notes": ["The parameters are for atoms at rest. Velocities are for the γ ray of 37.13 keV. The coupling is eQVzz, for the ground level's tabulated quadrupole moment Q of −543 mb (Stone, IAEA, INDC(NDS)-0833, 2021).", "The isomer shift is against InSb, from the density at the nucleus by a straight line that is fitted to the measured shifts of 16 sites. In our tests that line put InSb itself at +0.47 mm/s, and not at zero. How well it ranks similar crystals hasn't been tested.", "Spin–orbit coupling is left out, which can move the gradients at and beside Ce and Sb. In our tests it moved some heavy elements' by next to nothing, and Bi's in Bi₂Se₃ by over half.", "The remaining notes are on the crystal's structure and ground state.", "The ground state's two gaps alone don't show whether spin–orbit coupling has inverted the bands.", "With spin–orbit coupling a gap in r²SCAN is usually too narrow, unless the bands are inverted, so it needn't be nearer the real one than the gap without."], "caution": "The crystal's structure or ground state is in some doubt; see the notes after the results.", "values": {"sites": {"Sb": {"isomer_shift_mm_per_s": 0.56, "quadrupole_coupling_mm_per_s": -3.13, "Vzz_1e21_V_per_m2": 7.15, "asymmetry": 0, "Vzz_axis": "along c"}}}, "structure": {"origin_choice": 2, "cell": {"a": 4.228, "c": 9.62}, "sites": [["Ce", "2c", 0.25, 0.25, 0.3962], ["Mg", "2a", 0.75, 0.25, 0], ["Sb", "2c", 0.25, 0.25, 0.805], ["N", "2b", 0.75, 0.25, 0.5]], "relaxed_in": "r²SCAN", "starting_structure": "a calculated one, made by putting other elements into a structure from the Materials Project or the Crystallography Open Database and relaxing it with the learned potential PET-OMat"}, "ground_state": {"method": "r²SCAN", "program": "dft", "energy_above_hull_meV_per_atom": 46, "magnetic_order": "none"}, "notes_on_the_results": {"notes": ["By Löwdin's projections, Sb's valence shell holds 1.72 s and 4.43 p electrons, of which the p orbital along the axis of Vzz holds 1.44 electrons, and the two across it 1.50 each on average. These counts move charge from anions to cations, so they compare only between sites with like neighbours, and to about 0.03 electron. In our tests an imbalance of under 0.2 electron followed the gradient poorly. In a few test crystals an s electron was worth about −19 mm/s of shift, and a p electron +1.", "The remaining notes are on the crystal's structure and ground state.", "In r²SCAN, a gap as narrow as this crystal's is often half the real one, or less."]}, "run_times": {"this_property": ["r²SCAN single point with electric field gradients (8 atoms, 256 k-points): 36 s on 4 vCPUs (Intel Xeon).", "r²SCAN single point (8 atoms, 256 k-points): 32 s on 4 vCPUs (Intel Xeon).", "Together these used 4.5 vCPU-minutes."]}}